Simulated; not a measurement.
{"formula": "PbSe", "space_group": "Fm-3m", "property": "a dopant's or impurity's charge states, levels and formation energy", "of": {"defect": "As on Se's site"}, "series": ["Guests on Se's site in PbSe (Fm-3m)", "As on Se's site in different crystals"], "results": {"r²SCAN+rVV10": {"method": {"name": "r²SCAN+rVV10 supercell at one k-point, searched from several starting structures in PBEsol, corrected for its size, and set against HSE06's band edges, with the energies of the states that are stable or nearly so from a larger supercell of 128 atoms at four k-points", "program": "VASP 6.6.1 for the supercells and the alignment of the band edges, and our DFT code for the host's permittivities, gap in HSE06 and competing phases, with our own scripts for the search, the relaxations and the size correction", "known_error": "As it's run here, 23 levels of single acceptors were 0.20 eV from measured ones on average, or 48% of their mean depth, and mostly too deep. It gave no value for 1 more, which may be the harder ones. For impurities of all sorts it missed our pass mark in Ge, since it lacked over a fifth of the levels and it often mistook the change from one guest to another: 29 levels were 24% of the gap off on average, and mostly too high. The tests of the method as it's run here weren't blind: the calculation, and our rules for which values count, were refined after results on those cases had been seen, though nothing was fitted to them. With earlier builds and no larger supercell, a blind test missed our pass mark on 15 acceptors, whose depths were 0.20 eV from measured ones on average (75% of the mean depth), and mostly too large. Formation energies were checked only for 8 interstitial 3d metals in Si, and were 0.43 eV (16%) from measured ones on average, and mostly too low.", "formation_energies": "They are VASP's, all shifted by under 0.01 eV, which is our DFT code's difference from it on single points at a charge of −1, each with its own elements. That is because VASP's PAW files here are lighter."}, "values": {"host_band_gap_in_HSE06_eV": 0.72, "stable_charges": [0, -1], "transition_levels": [{"charges": "0/-1", "rests_on": "a hydrogen-like model with r²SCAN's band mass", "above_valence_band_eV": 0.0, "below_conduction_band_eV": 0.72, "kind": "shallow acceptor"}], "formation_energy_with_fermi_level_at_valence_band_top_eV": {"0": 0.53, "-1": 0.53}, "formation_energy_with_fermi_level_in_mid_gap_eV": 0.17, "growth_for_these_energies": {"favours_the_defect": "most", "chemical_potentials_from_elements_at_0_K_eV": {"As": 0.0, "Se": -1.16}, "in_equilibrium_with": ["elemental As", "solid Pb₃As₂ from Alexandria"]}}, "bader_charges": {"method": "Bader's partition of r²SCAN+rVV10's density in our DFT code, on VASP's structures and spins, in units of e. They are usually much smaller than formal charges.", "by_the_cell's_charge": {"−1": {"guest": -1.0, "atom_that_it_replaces": -0.96, "nearest_neighbours": [{"element": "Pb", "count": 6, "mean_charge": 0.88, "in_the_perfect_crystal": 0.96}]}}}, "second_code": {"method": "Our DFT code repeated the stable states in r²SCAN+rVV10 as single points on VASP's structures and spins, with its own PAW files and its own energies of the elements. It then searched each for a lower electronic state, with the spin free and the atoms held. The structures, the band edges, any change in a larger supercell and any hydrogen-like estimate are taken from the first calculation, so those aren't checked.", "formation_energy_from_the_elements_in_mid_gap": {"VASP_eV": 1.33, "dft_eV": 1.33, "difference_as_percent": 0.2}, "search_by_charge": {"−1": "It found no state more than 0.05 eV lower."}}}, "HSE06": {"method": {"name": "HSE06 supercell at one k-point, with the atoms relaxed from where r²SCAN+rVV10 left them after a search in PBEsol, and corrected for its size, with r²SCAN+rVV10's changes of energy in a larger supercell of 128 atoms at four k-points", "program": "Our DFT code, after the semilocal runs in VASP 6.6.1, with our own scripts for the search, the relaxations and the size correction", "known_error": "As it's run here, 22 levels of single acceptors were 0.12 eV from measured ones on average, or 29% of their mean depth. It gave no value for 2 more, which may be the harder ones. For impurities of all sorts it missed our pass mark in Ge, since it lacked over a fifth of the levels and it often mistook the change from one guest to another: 30 levels were 24% of the gap off on average, and mostly too high. The tests of the method as it's run here weren't blind: the calculation, and our rules for which values count, were refined after results on those cases had been seen, though nothing was fitted to them."}, "values": {"host_band_gap_eV": 0.72, "stable_charges": [0, -1], "transition_levels": [{"charges": "0/-1", "rests_on": "a hydrogen-like model with r²SCAN's band mass", "above_valence_band_eV": 0.0, "below_conduction_band_eV": 0.72, "kind": "shallow acceptor"}]}}, "DD-RSH-CAM": {"method": {"name": "DD-RSH-CAM supercell at one k-point, with the atoms relaxed from where r²SCAN+rVV10 left them after a search in PBEsol, and corrected for its size, with r²SCAN+rVV10's changes of energy in a larger supercell of 128 atoms at four k-points", "program": "Our DFT code, after the semilocal runs in VASP 6.6.1, with our own scripts for the search, the relaxations and the size correction", "known_error": "As it's run here, 20 levels of single acceptors were 0.53 eV from measured ones on average, or 122% of their mean depth, and mostly too deep. We count that as a miss. It gave no value for 4 more, which may be the harder ones. For impurities of all sorts it missed our pass mark in Ge, since it lacked over a fifth of the levels and it often mistook the change from one guest to another: 30 levels were 23% of the gap off on average, and mostly too high. The tests of the method as it's run here weren't blind: the calculation, and our rules for which values count, were refined after results on those cases had been seen, though nothing was fitted to them."}, "values": {"host_band_gap_eV": 0.54, "stable_charges": [0, -1], "transition_levels": [{"charges": "0/-1", "rests_on": "a hydrogen-like model with r²SCAN's band mass", "above_valence_band_eV": 0.0, "below_conduction_band_eV": 0.54, "kind": "shallow acceptor"}]}}}, "agreement": "The functionals r²SCAN+rVV10, HSE06 and DD-RSH-CAM agree that this defect can turn negative (an acceptor level), and that it is stable at a charge of 0 and −1. A level counts here however deep it is, and needn't dope the crystal. The one level that can be compared is (0/−1): r²SCAN+rVV10, HSE06 and DD-RSH-CAM make it shallow by the same hydrogen-like model, and differ by under 1% of the gap. These results aren't independent: the hybrids start from r²SCAN+rVV10's structures and spins, or from each other's, and try no other charge, and r²SCAN+rVV10 takes HSE06's band edges.", "formation_energy_from_the_elements_in_mid_gap": {"about": "The guest comes from its element at 0 K, and any atom that it replaces returns to its own, so no compound limits their chemical potentials. The Fermi level is in the middle of HSE06's gap, and each method has its own lowest charge there. The elements have r²SCAN's structures and magnetic orders in each method, but for weak moments and moves worth under 0.05 eV, and any change that r²SCAN found in a larger supercell is added in each. Unless it's noted otherwise, the r²SCAN and rev-vdW-DF2 values are VASP's, shifted by our DFT code's difference from it on single points in r²SCAN. The HSE06 value comes from the same code and supercells as its levels, with no dispersion forces. The rev-vdW-DF2 value comes from single points in VASP on r²SCAN's structures and spins, at each charge within 0.5 eV of the lowest in r²SCAN. HSE06's and rev-vdW-DF2's formation energies haven't been checked against measurements.", "r²SCAN+rVV10": {"program": "VASP, shifted towards our DFT code", "charge": -1, "energy_eV": 1.33}, "HSE06": {"program": "our DFT code", "charge": -1, "energy_eV": 1.34, "by_charge_with_fermi_level_at_valence_band_top_eV": {"−1": 1.7}}, "rev-vdW-DF2": {"program": "VASP, shifted towards our DFT code", "charge": -1, "energy_eV": 1.21}, "agreement": {"on_the_sign": "they agree", "spread_eV": 0.13, "spread_as_percent_of_the_mean_size": 10}}, "explaining_quantities": {"about": "These are for the first supercell, and the charges that came out stable, except those whose energy is only an estimate. Each functional relaxes from the last one's structure, and stops once it's predicted to gain under 8 meV more (16 in r²SCAN, after its first step), so distances may be a few hundredths of an Å off its own minimum, or still the last one's. One k-point can split bonds that should be equal, by as much as 6% for a soft centre in a narrow gap, and so a splitting of that size doesn't show a real distortion. A guest's move off its site may be false too. Orbitals are Kohn–Sham ones at the supercell's one k-point, which misses the band edges, and count from that functional's own valence-band top with no correction for the cell's charge, so they aren't transition levels. The nearest atoms needn't all be bonded.", "host_band_edges_on_r²SCAN+rVV10's_structure_with_the_mean_potentials_aligned": {"r²SCAN+rVV10": {"valence_band_top_eV": 0.0, "conduction_band_bottom_eV": 0.57}, "HSE06": {"valence_band_top_eV": -0.12, "conduction_band_bottom_eV": 0.6}}, "host_static_permittivity_in_r²SCAN_principal_values": [215.4, 215.4, 215.4], "r²SCAN+rVV10": {"moments_and_shares": "within VASP's atomic spheres", "nearest_atoms_of_the_replaced_atom_Å": {"Pb": [3.07, 3.07, 3.07, 3.07, 3.07, 3.07]}, "by_charge": {"-1": {"no_atom_moved_in_this_functional": true, "nearest_atoms_Å": {"Pb": [2.96, 2.97, 2.97, 2.97, 2.98, 2.98]}, "guest_off_its_site_Å": 0.0, "largest_move_of_a_host_atom_Å": 0.11, "the_cell's_moment_μB": 0, "highest_filled_orbital": {"eV": -0.21, "percent_on_the_guest": 10}, "lowest_empty_orbital": {"eV": 0.92, "percent_on_the_guest": 1}}}}, "HSE06": {"moments_and_shares": "Hirshfeld's and Voronoi's, in our DFT code", "nearest_atoms_of_the_replaced_atom_Å": {"Pb": [3.07, 3.07, 3.07, 3.07, 3.07, 3.07]}, "by_charge": {"-1": {"nearest_atoms_Å": {"Pb": [2.94, 2.94, 2.94, 2.95, 2.95, 2.95]}, "guest_off_its_site_Å": 0.01, "largest_move_of_a_host_atom_Å": 0.13, "the_cell's_moment_μB": 0, "highest_filled_orbital": {"eV": -0.27, "percent_on_the_guest": 11}, "lowest_empty_orbital": {"eV": 1.08, "percent_on_the_guest": 1}}}}, "DD-RSH-CAM": {"moments_and_shares": "Hirshfeld's and Voronoi's, in our DFT code", "nearest_atoms_of_the_replaced_atom_Å": {"Pb": [3.07, 3.07, 3.07, 3.07, 3.07, 3.07]}, "by_charge": {"-1": {"no_atom_moved_in_this_functional": true, "nearest_atoms_Å": {"Pb": [2.96, 2.97, 2.97, 2.97, 2.98, 2.98]}, "guest_off_its_site_Å": 0.0, "largest_move_of_a_host_atom_Å": 0.11, "the_cell's_moment_μB": 0, "highest_filled_orbital": {"eV": -0.29, "percent_on_the_guest": 12}, "lowest_empty_orbital": {"eV": 0.91, "percent_on_the_guest": 1}}}}}, "structure": {"host": {"relaxed_in": "r²SCAN+rVV10", "relaxed_by": "our DFT code", "cell": {"a": 6.141}, "sites": [["Pb", "4a", 0, 0, 0], ["Se", "4b", 0.5, 0.5, 0.5]], "starting_structure": "a measured one from the Crystallography Open Database"}, "defect_in_r²SCAN+rVV10": {"supercell_vectors_Å": [[9.211, 0.0, -9.211], [0.0, 9.211, -9.211], [9.211, 9.211, 0.0]], "the_16_nearest_atoms_from_the_guest_by_charge_Å": {"-1": [["Pb", 2.96, 0.0, -0.01], ["Pb", 0.0, 0.0, -2.97], ["Pb", -2.97, 0.0, 0.0], ["Pb", -0.01, 0.0, 2.97], ["Pb", 0.0, -2.98, 0.0], ["Pb", -0.01, 2.98, -0.01], ["Se", -3.07, 0.01, -3.07], ["Se", 3.08, 0.0, 3.07], ["Se", -3.08, -3.08, 0.01], ["Se", 0.01, -3.08, -3.08], ["Se", 0.0, -3.08, 3.08], ["Se", -3.08, 3.08, 0.01], ["Se", 0.0, 3.08, 3.08], ["Se", 0.01, 3.08, -3.08], ["Se", -3.08, 0.0, 3.08], ["Se", 3.09, 3.08, -0.01]]}}}, "notes": {"on all the methods": ["Charges from +1 to −1 were calculated, in a supercell of 54 atoms whose images lie 13.0 Å apart. There, at one mean-value k-point, away from Γ, VASP relaxed 23 defect structures with PBEsol, and then, with r²SCAN+rVV10, the best at each charge that the defect held. A relaxation stops, often at its first step in the second functional, once it is predicted to gain under 4 meV more in the first or 8 meV in the second (16 after its first step), and that gain is counted. One that runs out of steps may have up to 50 meV left. The size correction (after Kumagai and Oba) uses a static permittivity of over 200. Of the structures in PBEsol, 12 began from random distortions, at a charge of −1. Where PBEsol left other forms near the best there, the lowest few were relaxed in r²SCAN+rVV10 too. Last, one in PBEsol began from the best structure of a nearby charge. That stage found no clearly lower state that is counted.", "Only the nearest neighbours are listed, so longer bonds may be left out.", "Every value leaves out spin–orbit coupling, which in r²SCAN+rVV10 narrows the host's gap by 0.54 eV (95%).", "The host was relaxed with its symmetry kept. On a coarser k-mesh that both codes took, VASP's gap with the supercell's PAW files differs from our DFT code's in HSE06 by +0.020 eV (+2.7%), and in DD-RSH-CAM by +0.061 eV (+11.4%). The conduction-band bottom is set by our DFT code's gap, so depths below it from VASP's cells would change by as much against VASP's own.", "DD-RSH-CAM's share of exact exchange comes from the electronic permittivity in r²SCAN, and wasn't made self-consistent. Fitted to the screening in the random-phase approximation on r²SCAN's bands, its inverse range is 1.19 Å⁻¹.", "Spin–orbit coupling closes the host's gap in r²SCAN, or nearly does, and may invert its bands, so that gap's change may understate how far the edges move.", "The search can still miss a lower structure. In 91 settled defects of a random sample, twelve further random starting structures at each charge that they held lowered the least energy at some Fermi level by over 0.1 eV in 11, in r²SCAN's first supercell. The median of those falls was 0.4 eV (17% of the gap), and the largest 1.9 eV. Counting unstable charges too, 27 of 424 states fell by over 0.1 eV. This record's values include no such further random structures.", "To scale any error here, 0.1 eV is 14% of this crystal's gap in HSE06. The tests and other runs of ours that the methods' notes cite mostly used earlier builds of the programs."], "on r²SCAN+rVV10": ["Aligned by the mean electrostatic potential, HSE06's valence-band top lies 0.12 eV below r²SCAN+rVV10's, and its conduction-band bottom 0.03 eV above r²SCAN+rVV10's, whose gap is 0.57 eV with the supercell's settings. Unless it is said below, a deep level stays put while those edges move, so its depth changes by that edge's shift.", "With r²SCAN+rVV10, VASP also relaxed the states that are stable or nearly so in a larger supercell, of 128 atoms whose images lie 17.4 Å apart, and corrected them likewise. That changed their energies by −0.01 eV at −1. In that cell they and the perfect crystal were last relaxed with four k-points in place of one, which by itself changed their energies by up to 0.01 eV. The results include those changes, while the structures are the first cell's. Any other charge takes the change of the nearest one that was repeated. Counting from the valence-band top, the first cell alone gave (0/−1) shallow, under 0.01 eV from the valence-band top by a hydrogen-like model.", "The level (0/−1) is shallow: no deeper state of its hole was found by a search that began in PBEsol, and a hydrogen-like model with a calculated band mass of 0.15 free-electron masses binds it by under 0.01 eV.", "At a charge of −1, it has 6 Pb at 2.97 Å, where Se had 6 Pb at 3.07 Å.", "With the Fermi level at the valence-band top, the formation energy is 1.40 eV at a charge of +1. By these runs that charge is never stable, and in a larger cell the defect may not keep it.", "With the Fermi level less than 0.19 eV below the conduction-band bottom its energy is below zero, so it would form until it had pushed the Fermi level back.", "The chemical potentials rest on energies at 0 K in r²SCAN+rVV10, by our DFT code, of the elements, the host and any competing phases, each relaxed within its symmetry and searched for lower magnetic states in small cells. Those phases were picked from lists of known and predicted crystals by earlier calculations and learned potentials' estimates, so one may have been missed. Unmeasured cells that seem to be only the host with a little of the guest weren't counted.", "The potentials depend on a compound of which our lists have no measured structure. If it isn't really so stable, the defect would usually cost less."], "on HSE06": ["Our DFT code then relaxed the perfect cell and three of the defect's structures in HSE06, on the same lattice but without dispersion forces. The perfect cell's atoms hardly moved. The valence-band top is the perfect cell's highest level, moved by HSE06's step from its k-point to the true top, and the gap of 0.7 eV is HSE06's by our DFT code.", "At each structure's end our DFT code searched for a lower electronic state, with the net spin free. The atoms were held in that search, so it can miss a state that is lower only once they have moved. For the states that count it found none more than 0.03 eV lower.", "With r²SCAN+rVV10, VASP also relaxed the states that are stable or nearly so in a larger supercell, of 128 atoms whose images lie 17.4 Å apart, and corrected them likewise. That changed their energies by −0.01 eV at −1. In that cell they and the perfect crystal were last relaxed with four k-points in place of one, which by itself changed their energies by up to 0.01 eV. HSE06 wasn't run in that cell, and its energies at those charges are given the same changes. Any other charge takes the change of the nearest one that was repeated.", "As the Fermi level rises through the gap, the defect's charge goes from 0 to −1. (0/−1) is shallow: no deeper state of its hole was found, and a hydrogen-like model with a calculated band mass of 0.15 free-electron masses binds it by under 0.01 eV. No positive state was found to be stable in the gap (though the crossing (+1/−1) lies only 0.35 eV inside the valence band).", "Counting from the valence-band top, the study from r²SCAN+rVV10's energies, in the same gap, has (0/−1) shallow, under 0.01 eV from the valence-band top by a hydrogen-like model.", "At a charge of −1, it has 6 Pb at 2.94 Å, where Se had 6 Pb at 3.07 Å.", "At a charge of +1 it can rearrange, but the best such structure that was found misses being stable by 0.71 eV where it comes nearest: it has 1 Se at 2.50 Å and 4 Pb at 2.88 to 3.05 Å, where Se had 6 Pb at 3.07 Å (of which 2 Pb are now 3.68 to 3.76 Å away), and lies 0.9 Å off the site, and one Se atom has moved 1.0 Å towards the defect's site.", "The defect's own relaxation in HSE06 gained 0.02 eV at +1, 0.01 eV at 0 and 0.00 eV at −1.", "A shallow level's depth isn't the hybrid's own, since the model takes the mass and permittivity that the study in r²SCAN used."], "on DD-RSH-CAM": ["Our DFT code then relaxed the perfect cell and three of the defect's structures in DD-RSH-CAM, on the same lattice but without dispersion forces. The perfect cell's atoms hardly moved. The valence-band top is the perfect cell's highest level, moved by DD-RSH-CAM's step from its k-point to the true top, and the gap of 0.5 eV is DD-RSH-CAM's by our DFT code. DD-RSH-CAM's share of exact exchange falls from 100% at short range to 6% at long range, which is the inverse of the crystal's electronic permittivity, and is half way between at 0.4 Å.", "At each structure's end our DFT code searched for a lower electronic state, with the net spin free. The atoms were held in that search, so it can miss a state that is lower only once they have moved. For the states that count it found none more than 0.03 eV lower.", "With r²SCAN+rVV10, VASP also relaxed the states that are stable or nearly so in a larger supercell, of 128 atoms whose images lie 17.4 Å apart, and corrected them likewise. That changed their energies by −0.01 eV at −1. In that cell they and the perfect crystal were last relaxed with four k-points in place of one, which by itself changed their energies by up to 0.01 eV. DD-RSH-CAM wasn't run in that cell, and its energies at those charges are given the same changes. Any other charge takes the change of the nearest one that was repeated.", "As the Fermi level rises through the gap, the defect's charge goes from 0 to −1. (0/−1) is shallow: no deeper state of its hole was found, and a hydrogen-like model with a calculated band mass of 0.15 free-electron masses binds it by under 0.01 eV. No positive state was found to be stable in the gap (though the crossing (+1/−1) lies only 0.48 eV inside the valence band).", "Counting from the valence-band top, the study from r²SCAN+rVV10's energies, in HSE06's gap of 0.7 eV, has (0/−1) shallow, under 0.01 eV from the valence-band top by a hydrogen-like model.", "At a charge of −1, it has 6 Pb at 2.97 Å, where Se had 6 Pb at 3.07 Å.", "The defect's own relaxation in DD-RSH-CAM gained 0.01 eV at +1, 0.00 eV at 0 and 0.00 eV at −1.", "A shallow level's depth isn't the hybrid's own, since the model takes the mass and permittivity that the study in r²SCAN used."]}, "run_times": ["HSE06 single point, with a search for lower states, in our DFT code (54 atoms): 208 s on 8 vCPUs (AMD EPYC).", "HSE06 relaxation, with a search for lower states, in our DFT code, 4 runs (54 atoms): 107 to 711 s each on 8 vCPUs (AMD EPYC, Intel Xeon).", "HSE06 band edges of the host in our DFT code (2 atoms): 6 s on 16 vCPUs (AMD EPYC).", "DD-RSH-CAM single point, with a search for lower states, in our DFT code (54 atoms): 393 s on 8 vCPUs (AMD EPYC).", "DD-RSH-CAM relaxation, with a search for lower states, in our DFT code, 4 runs (54 atoms): 129 to 810 s each on 8 vCPUs (AMD EPYC, Intel Xeon).", "DD-RSH-CAM band edges of the host in our DFT code (2 atoms): 6 s on 16 vCPUs (AMD EPYC).", "HSE06 single point of a reference in our DFT code, 2 runs (2 to 3 atoms): 17 to 28 s each on 8 vCPUs (AMD EPYC).", "r²SCAN+rVV10 single point, with a search for lower states, in our DFT code, 2 runs (54 atoms): 60 to 128 s each on 8 vCPUs (AMD EPYC, Intel Xeon).", "r²SCAN+rVV10 single point of a reference in our DFT code, 2 runs (2 to 3 atoms): 3 to 7 s each on 8 vCPUs (AMD EPYC, Intel Xeon)."]}